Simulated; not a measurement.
{"formula": "Y8As3S4", "space_group": "C2/m", "property": "electric field gradients and quadrupole couplings", "method": {"name": "r²SCAN", "program": "dft", "known_error": "In our tests on 74 crystals, 83 quadrupole couplings of various elements lay typically 10% from the measured ones, and within 25% four times in five, though small ones can be far off."}, "notes": ["The gradients are for atoms at rest. Vzz is the tensor's principal value of largest size. A coupling is the size of eQVzz/h, for the isotope's tabulated quadrupole moment Q (Stone, IAEA, INDC(NDS)-0833, 2021). A site's number counts its element's sites in the structure's order."], "caution": "Some of these results are doubtful; see the notes after them.", "structure": {"cell": {"a": 11.243, "b": 11.268, "c": 7.951, "beta": 134.8}, "sites": [["Y", "4g", 0, 0.2504, 0], ["Y", "4h", 0, 0.2534, 0.5], ["Y", "4i", 0.2522, 0, 0.5025], ["Y", "4i", 0.2559, 0, 0.0091], ["As", "2a", 0, 0, 0], ["As", "4f", 0.25, 0.25, 0.5], ["S", "2b", 0, 0.5, 0], ["S", "2d", 0, 0.5, 0.5], ["S", "4e", 0.25, 0.25, 0]], "relaxed_in": "r²SCAN", "starting_structure": "a calculated one from the Alexandria database"}, "values": {"sites": {"Y1": {"Vzz_1e21_V_per_m2": -4.61, "asymmetry": 0.93}, "Y2": {"Vzz_1e21_V_per_m2": -6.64, "asymmetry": 0.0}, "Y3": {"Vzz_1e21_V_per_m2": 5.13, "asymmetry": 0.99}, "Y4": {"Vzz_1e21_V_per_m2": -3.09, "asymmetry": 0.13}, "As1": {"Vzz_1e21_V_per_m2": 1.61, "asymmetry": 0.1, "Vzz_axis": "at 90° to its shortest bond (to Y)", "isotope": "75As", "quadrupole_coupling_size_MHz": 12.1, "highest_NQR_line_MHz": 6.07}, "As2": {"Vzz_1e21_V_per_m2": -1.34, "asymmetry": 0.68, "Vzz_axis": "at 72° to its shortest bond (to Y)", "isotope": "75As", "quadrupole_coupling_size_MHz": 10.1, "highest_NQR_line_MHz": 5.42}, "S1": {"Vzz_1e21_V_per_m2": -0.42, "asymmetry": 0.92, "isotope": "33S", "quadrupole_coupling_size_MHz": 0.705, "highest_NQR_line_MHz": 0.399}, "S2": {"Vzz_1e21_V_per_m2": 0.74, "asymmetry": 0.86, "isotope": "33S", "quadrupole_coupling_size_MHz": 1.24, "highest_NQR_line_MHz": 0.691}, "S3": {"Vzz_1e21_V_per_m2": 0.75, "asymmetry": 0.89, "isotope": "33S", "quadrupole_coupling_size_MHz": 1.26, "highest_NQR_line_MHz": 0.71}}}, "ground_state": {"method": "r²SCAN", "program": "dft", "energy_above_hull_meV_per_atom": 21, "magnetic_order": "none"}, "notes_on_the_results": {"notes": ["By Löwdin's projections, As1's p orbital along the axis of Vzz holds 1.35 electrons, and the two across it 1.35 each on average; As2's p orbital along the axis of Vzz holds 1.36 electrons, and the two across it 1.36 each on average. These counts move charge from anions to cations, so they compare only between sites with like neighbours, and to about 0.03 electron. In our tests an imbalance of under 0.2 electron followed the gradient poorly.", "At Y1, Y2, Y3, Y4, S1, S2 and S3, a coarser mesh of k-points may change the gradient by up to a quarter, or by 0.04 × 10²¹ V/m² where it is small.", "Where the asymmetry is near 1, Vzz's sign and axis say little."]}, "run_times": {"this_property": ["r²SCAN single point with electric field gradients, 2 runs (15 atoms): 14 s (300 k-points) and 22 s (8×8×8 k-mesh) on 16 vCPUs (AMD EPYC).", "r²SCAN single point (15 atoms, 300 k-points): 25 s on 16 vCPUs (AMD EPYC).", "Together these used 16 vCPU-minutes."]}}